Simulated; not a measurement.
{"formula": "MgRh2PdC", "space_group": "P4/mmm", "property": "Bader charges", "method": {"name": "r²SCAN, with Bader's analysis of the density", "program": "our DFT code", "known_error": "In our tests on over 100 crystals, our DFT code's and VASP's mean charges of an element differed by 0.01 e in the median, and by about 0.3 e at most, in perchlorates, where our DFT code's match a calculation with all the electrons."}, "notes": ["A Bader charge is not an oxidation state: in a salt it's usually smaller, and in an alloy it also counts how the atoms share the space.", "Our own script averages the atoms' charges, and gives any maximum of the density on a bond between two like atoms of a non-metal or metalloid to those atoms.", "Electrons between the atoms, as in an electride, count as an atom's unless the density has a maximum there."], "values": {"mean_charges_e": {"Mg": 1.62, "Rh": -0.29, "Pd": -0.31, "C": -0.73}, "mean_basin_volumes_Å3": {"Mg": 5.7, "Rh": 18.1, "Pd": 18.0, "C": 7.2}}, "structure": {"cell": {"a": 4.016, "c": 4.165}, "sites": [["Mg", "1a", 0, 0, 0], ["Rh", "2e", 0, 0.5, 0.5], ["Pd", "1c", 0.5, 0.5, 0], ["C", "1d", 0.5, 0.5, 0.5]], "relaxed_in": "r²SCAN", "starting_structure": "a calculated one from the Alexandria database"}, "ground_state": {"method": "r²SCAN", "program": "our DFT code", "energy_above_hull_meV_per_atom": 59, "magnetic_order": "none"}, "run_times": {"this_property": ["Our DFT code, r²SCAN single point with Bader charges (5 atoms, 1,296 k-points): 22 s on 4 vCPUs (Intel Xeon)."]}}